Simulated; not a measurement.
{"formula": "LiNiPaSe3", "space_group": "P2_1/m", "property": "spin–orbit splittings at the band edges", "method": {"name": "r²SCAN with spin–orbit coupling", "program": "dft", "known_error": "In our tests on 11 semiconductors with no atom heavier than tellurium, r²SCAN's split-off energies were typically 5% under the measured ones (in Carrier and Wei, arXiv:cond-mat/0403409), while its gaps are usually too narrow, and its spin splittings have had only one test against measurement (Sakano et al., arXiv:1205.3005)."}, "notes": ["The bands, and so the gap, were made self-consistent with spin–orbit coupling, with no atom moved.", "The crystal has an inversion, which with time reversal keeps every level twofold, so no band's spins are split.", "Coordinates of k are in the reciprocal axes of the conventional cell.", "The remaining notes are on the crystal's structure and ground state.", "Few compounds of Pa have been made, so a missing competing phase is likelier than usual.", "With spin–orbit coupling a gap in r²SCAN is usually too narrow, so it needn't be nearer the real one than the gap without."], "caution": "The crystal's structure or ground state is in some doubt; see the notes after the results.", "values": {"r²SCAN_gap_without_the_coupling_eV": 0.39, "r²SCAN_gap_with_the_coupling_eV": 0.27, "valence_top_at": "Γ", "conduction_bottom_at": "near k = (0, 0.38, 0.5)", "valence_spin_splitting_meV": 0, "valence_spin_splitting_coefficient_α_eV_Å": 0, "conduction_spin_splitting_meV": 0, "conduction_spin_splitting_coefficient_α_eV_Å": 0}, "structure": {"cell": {"a": 7.532, "b": 3.835, "c": 8.784, "beta": 97.88}, "sites": [["Li", "2e", 0.1479, 0.25, 0.1494], ["Ni", "2e", 0.5718, 0.25, 0.5779], ["Pa", "2e", 0.6719, 0.25, 0.2751], ["Se", "2e", 0.1017, 0.25, 0.841], ["Se", "2e", 0.2483, 0.25, 0.4745], ["Se", "2e", 0.5858, 0.25, 0.8495]], "relaxed_in": "r²SCAN", "starting_structure": "a calculated one from the Alexandria database"}, "ground_state": {"method": "r²SCAN", "program": "dft", "energy_above_hull_meV_per_atom": 28, "magnetic_order": "none"}, "notes_on_the_results": {"notes": ["Without the coupling, neither edge is a threefold level that lies clear of the other bands, so no split-off energy is given.", "The remaining notes are on the crystal's structure and ground state.", "In r²SCAN, a gap as narrow as this crystal's is often half the real one, or less."]}, "run_times": {"this_property": ["r²SCAN+SOC single point with band energies (12 atoms, 60 k-points, with a search for the band edges over many further k-points): 17 s on 16 vCPUs (AMD EPYC)."]}}